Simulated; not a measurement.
{"formula": "La2PtAs2", "space_group": "P6_3/mmc", "property": "surface energy and work function", "of": {"face": "(1 0 -1 2)", "termination": "La, with half a plane of Pt at 0.23 Å and As at 1.36 Å beneath it as cut"}, "method": {"name": "r²SCAN+rVV10 on a slab", "program": "dft", "known_error": "In our r²SCAN tests, work functions were 0.2 eV too low on average and up to 0.7 (37 faces of 16 crystals), and five elements' mean surface energies within 21% of measurement; compounds' are untested."}, "notes": ["The surface stress is rough: in our test on one face of a metal, it went from 0.8 to 1.9 N/m with the mesh and the thickness.", "The cut isn't flat, but goes round some atoms.", "The cut breaks 13.5 La–As (3.09 to 3.23 Å), 8.1 La–Pt (3.23 Å) and 2.7 Pt–As (2.52 Å) bonds per nm², for the two new faces together.", "The slab is bare and stoichiometric. A learned potential (PET-OMat) chose its cut and starting positions, from which r²SCAN+rVV10 relaxed it. A reconstruction may have been missed, and no other thickness was tried.", "The values leave out spin–orbit coupling."], "values": {"surface_energy_J_per_m2": 1.23, "work_function_eV": 2.65, "tensile_surface_stress_averaged_over_directions_N_per_m": 0.1, "outer_atoms_move_out_from_slab_middle_A": {"La": -0.28}}, "structure": {"cell": {"a": 4.363, "c": 15.25}, "sites": [["La", "4f", "1/3", "2/3", 0.6179], ["Pt", "2b", 0, 0, 0.25], ["As", "2a", 0, 0, 0], ["As", "2c", "1/3", "2/3", 0.25]], "relaxed_in": "r²SCAN+rVV10", "starting_structure": "a calculated one, made by putting other elements into a structure from the Materials Project or the Crystallography Open Database and relaxing it with the learned potential PET-OMat", "slab": {"atoms": 40, "thickness_A": 13.5, "surface_cell": {"a": 4.36, "b": 17.02, "gamma": 90.0}}}, "ground_state": {"method": "r²SCAN+rVV10", "program": "dft", "energy_above_hull_meV_per_atom": 10, "magnetic_order": "none"}, "run_times": {"this_property": ["The learned potential PET-OMat, first guess at the structure, which DFT may not use (10 atoms): 7 s on 4 vCPUs (AMD EPYC).", "The learned potential PET-OMat, screening and relaxations of candidate slabs, 4 runs (at most 112 atoms): from 34 s (1 face) to 4.2 min (14 faces) on 16 vCPUs (AMD EPYC), summing to 8.0 min.", "r²SCAN+rVV10 relaxation in a fixed cell (40 atoms, 27 k-points, cell with vacuum, 7 steps): 7 s on one H100 GPU.", "r²SCAN+rVV10 relaxation in a fixed cell, 2 runs (cell with vacuum, 5 steps): 43 s (20 atoms, 45 k-points) and 53 s (30 atoms, 27 k-points) on 16 vCPUs (Intel Xeon).", "r²SCAN+rVV10 single point (40 atoms, 52 k-points, cell with vacuum): 5 s on one H100 GPU.", "r²SCAN+rVV10 single point (10 atoms, 1,040 k-points): 6.4 min on 4 vCPUs (Intel Xeon Platinum 8124M).", "r²SCAN+rVV10 single point, 4 runs: from 45 s (10 atoms, 936 k-points) to 1.8 min (20 atoms, 520 k-points) on 16 vCPUs (Intel Xeon), summing to 4.9 min.", "Together these used 4.3 vCPU-hours and 12 s of an H100.", "These runs were for 3 cuts of its faces together."]}}